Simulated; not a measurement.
{"formula": "CuZnF6", "space_group": "P-31c", "property": "relaxed structure and formation energy", "method": {"name": "r²SCAN", "program": "dft", "known_error": "On oxides and halides in our tests, it missed measured formation enthalpies by 0.07 eV per atom and volumes by 1% on average. Its competing phases and elements may have used one too. Put on one zero, their energies agreed within 0.13 meV per atom in nine of ten, but about one magnetic run in fifty ended in another state."}, "notes": ["A learned potential took the relaxation's first steps, and DFT finished it. No distortion of lower symmetry was looked for, except any that an order of spins or orbitals brings, so the crystal may be unstable against one.", "The hull is built from a list of measured and predicted phases of these elements, in the same method. Most of those were relaxed by a learned potential and then loosely by DFT, which in a few left the potential's cell as it was.", "In our tests the cohesive energies of 22 transition metals missed by 0.4 eV per atom on average, and a compound carries its elements' errors in proportion.", "The states at the Fermi level are averaged over about 0.1 eV.", "The formation energy is relative to fcc Cu, hcp Zn and F₂ molecules.", "Without a U, r²SCAN can turn an insulating oxide or halide with moments into a metal.", "r²SCAN can give a metal moments that are too large, or that the real one lacks, and can choose the wrong order."], "caution": "Some of these results are doubtful; see the notes after them.", "structure": {"cell": {"a": 4.795, "c": 8.943}, "sites": [["Cu", "2b", 0, 0, 0], ["Zn", "2c", "1/3", "2/3", 0.25], ["F", "12i", 0.0215, 0.3232, 0.1195]], "relaxed_in": "r²SCAN", "before_relaxation": {"source": "a calculated one from the Alexandria database", "space_group": "P-31c", "cell": {"a": 4.902, "c": 9.129}, "sites": [["Cu", "2b", 0, 0, 0], ["Zn", "2c", "1/3", "2/3", 0.25], ["F", "12i", 0.022, 0.3224, 0.1191]]}}, "values": {"formation_energy_eV_per_atom": -1.764, "energy_above_hull_meV_per_atom": 45, "cohesive_energy_eV_per_atom": 3.09, "band_gap_eV": 0.0, "states_at_fermi_level_per_eV_per_atom": 0.26, "unenhanced_sommerfeld_coefficient_mJ_per_K2_per_mol_of_atoms": 0.61, "density_g_per_cm3": 4.53, "volume_Å3_per_atom": 11.13, "magnetic_order": "ferromagnetic", "kind_of_order_is_decided_in_this_method": true, "net_moment_μB_per_formula_unit": 1.0, "dimensions_of_bonding": 3, "is_polar": false, "nearest_neighbours_Å": {"Cu–F": 1.84, "Zn–F": 1.96}, "neighbours": {"Cu": "6 F at 1.84 Å [CuF₆ octahedron]", "Zn": "6 F at 1.96 Å [ZnF₆ octahedron, angles 87 to 97°]", "F": "1 Cu at 1.84 Å and 1 Zn at 1.96 Å (Cu–F–Zn 139°)"}, "shortest_distances_of_other_pairs_Å": {"Cu–Zn": 3.56}, "lowest_mixture_of_other_formulas": [{"formula": "CuF3", "space_group": "R-3c", "share_of_atoms": 0.5, "formation_energy_eV_per_atom": -1.662, "structure_is_from": "our own calculations"}, {"formula": "ZnF2", "space_group": "P4_2/mnm", "share_of_atoms": 0.375, "formation_energy_eV_per_atom": -2.591, "structure_is_from": "the Materials Project"}, {"formula": "F2", "space_group": "C2/c", "share_of_atoms": 0.125, "formation_energy_eV_per_atom": -0.048, "structure_is_from": "the Materials Project"}], "energy_above_that_mixture_meV_per_atom": 45}, "notes_on_the_results": {"notes": ["Through its 6 F, Cu shares corners with 6 Zn. Through its 6 F, Zn shares corners with 6 Cu.", "Another structure of this formula, one from Alexandria in space group R-3, lies 11 meV per atom below the crystal. That structure has a formation energy of −1.775 eV per atom and 11.7 Å³ per atom, and is listed with 8 atoms in its primitive cell. On its own mesh of k-points, that structure's gap is zero in r²SCAN (a full calculation may find another magnetic order, and a gap that differs by about 1 eV).", "The Cu ions lie on a symmetry axis and, by a rough count from the net moment, may have their d level partly filled. Uniform strains that split it led to no clearly lower state, but no run started from a Jahn–Teller distortion that alternates from ion to ion. So r²SCAN could have missed a gap that needs such a distortion, or an order of the orbitals or charges.", "It has no gap, as the valence and conduction bands overlap, by at least 0.27 eV."]}, "run_times": {"relaxation_and_ground_state": ["The learned potential PET-MAD, first guess at the structure, which DFT may not use (16 atoms): 16 s on 4 vCPUs (AMD EPYC).", "r²SCAN single point, 5 runs (16 atoms): from 11 s (196 k-points, light settings) to 21 s (192 k-points, spin-polarised, light settings) on 4 vCPUs (AMD EPYC), summing to 81 s.", "r²SCAN single point, 16 runs (spin-polarised): from 7 s (16 atoms, 196 k-points, light settings) to 2.4 min (64 atoms, 192 k-points) on 16 vCPUs, summing to 7.3 min.", "r²SCAN relaxation, 4 runs (spin-polarised): from 19 s (16 atoms, 320 k-points, 5 steps) to 2.6 min (64 atoms, 64 k-points, 5 steps) on 16 vCPUs (AMD EPYC), summing to 4.7 min.", "r²SCAN single point with band energies, 5 runs (16 atoms, 768 k-points, spin-polarised): from 17 s (bands at 12 k-points) to 51 s (bands at 474 k-points) on 16 vCPUs (AMD EPYC), summing to 2.4 min.", "Together these used 3.9 vCPU-hours."]}}